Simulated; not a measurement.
{"formula": "TiPdSb", "space_group": "F-43m", "property": "orbital make-up of the electronic states", "method": {"name": "r²SCAN, with Löwdin's projections of the states", "program": "our DFT code", "known_error": "In our tests on 61 crystals, our DFT code and VASP agreed within 0.05 eV on a centre and 1 point on a share nine times in ten, but another choice of orbitals often changes a share by 10 to 60% of itself, and typically moves a centre by 0.1 eV, or by 0.3 for an early metal's d and 0.7 for a metal's p."}, "notes": ["Our DFT code projects the states on free atoms' orbitals, made orthogonal by Löwdin's method, and our own script averages over energy, so counts and shares are approximate.", "A shell's centre is the mean energy of the middle 80% of its filled states, over all its element's atoms, and its marks are the means around their 10% and 90% points. Its count includes its share of the bonds, so a formally empty shell has one too.", "Energies are from the Fermi level, and states are counted down to −12 eV, or −17 for Ti 3d, Sb 5s and Sb 5p. A shell may have gaps between its marks, so its centre is a mean and needn't be a level. Weight in a distant band can pull a mark far out, and the centre too.", "Densities of states are of both spins, and are converged to about 5%, except beside narrow peaks and in dips. Those at the Fermi level are averaged over about 0.1 eV, so beside a steep edge they take in its tail.", "The rest of the states lies in shells that aren't named, such as most elements' outer s, or in no orbital, as between the atoms. Most metals' empty p shells aren't projected on, so their neighbours' counts and shares take in part of that weight.", "These states are calculated without spin–orbit coupling, which would split Sb 5p.", "The remaining notes are on the crystal's structure and ground state.", "r²SCAN can give a metal moments that are too large, or that the real one lacks, and can choose the wrong order."], "caution": "The crystal's structure or ground state is in some doubt; see the notes after the results.", "structure": {"cell": {"a": 6.226}, "sites": [["Ti", "4a", 0, 0, 0], ["Pd", "4c", 0.25, 0.25, 0.25], ["Sb", "4b", 0.5, 0.5, 0.5]], "relaxed_in": "r²SCAN", "starting_structure": "a calculated one from the Alexandria database"}, "values": {"filled_shells": {"Ti 3d": {"electrons_per_atom": 2.8, "centre_eV": -2.27, "lower_mark_eV": -5.4, "upper_mark_eV": -0.2}, "Pd 4d": {"electrons_per_atom": 9.3, "centre_eV": -4.78, "lower_mark_eV": -5.9, "upper_mark_eV": -3.2}, "Sb 5s": {"electrons_per_atom": 1.6, "centre_eV": -10.8, "lower_mark_eV": -11.5, "upper_mark_eV": -6.3}, "Sb 5p": {"electrons_per_atom": 3.8, "centre_eV": -4.15, "lower_mark_eV": -6.3, "upper_mark_eV": -1.9}}, "states_at_the_fermi_level_per_eV_per_atom": 0.74, "mean_states_per_eV_per_atom_in_ranges_from_the_fermi_level": {"−1.5 to 0 eV": 0.28, "−0.3 to 0 eV": 0.6, "0 to 0.3 eV": 1.28, "0 to 1.5 eV": 1.45}, "shares_at_the_fermi_level_percent": {"Ti 3d": 76, "Pd 4d": 13, "Sb 5p": 7, "Sb 5s": 1, "the rest": 3}, "states_at_the_fermi_level_per_eV_per_atom_of_its_element": {"Ti 3d": 1.7, "Pd 4d": 0.28, "Sb 5s": 0.012, "Sb 5p": 0.16}}, "ground_state": {"method": "r²SCAN", "program": "our DFT code", "energy_above_hull_meV_per_atom": 82, "magnetic_order": "antiferromagnetic", "kind_of_order_is_decided_in_this_method": false}, "notes_on_the_results": {"notes": ["Within 1.5 eV of the Fermi level the density of states, per eV and atom and averaged over about 0.1 eV, is highest (1.92) at +0.40 eV. It stays above half of that from +0.03 to +0.88 eV. Unaveraged, it is under 0.002, as in a gap or a very light band, from about −1.01 to −0.66 eV.", "The remaining notes are on the crystal's structure and ground state.", "Another structure of this formula, one built by analogy with a form of ZrPdSb, in space group Pnma, lies 8 meV per atom below the crystal.", "The magnetic order is undecided, since the lowest states are too close to rank with confidence.", "In its magnetic order, a distortion strains the crystal by up to 1.0% and shifts atoms by up to 0.01 Å, which is averaged out in the structure that is given."]}, "run_times": {"this_property": ["Our DFT code, r²SCAN single point with density of states (6 atoms, 10×10×10 k-mesh, 18×18×18 k-mesh for the density of states, spin-polarised): 89 s on 16 vCPUs (Intel Xeon)."]}}